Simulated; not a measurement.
{"material": "amorphous SiO₂/largely crystalline HfO₂ with an oxide layer of Tc, at 10.9×10¹⁴ cations/cm²", "family": "thinner and thicker dipole layers between amorphous silica and largely crystalline hafnia", "design": {"dopant": "Tc", "codopant": null, "share": 50, "cations": 12}, "added_cations_1e14_per_cm2": {"Tc": 10.88}, "method": "Learned potentials made this structure. NEP89 quenched the two films, and PET-MAD relaxed them, and then, with every mass set to 25 u, melted the middle of the stack at 5000 K, held it at 3200 K for 4.5 ps, cooled it to 1400 K in 9 ps and then to 100 K, and relaxed it. r²SCAN at 500 eV (PAW, Γ point, dipole correction) then relaxed it for up to 12 steps, towards 0.12 eV/Å. Atoms tagged 0 stayed where the potentials put them, and those tagged 2 moved as one body. The undoped stacks' and crystalline oxides' values were calculated beforehand in the DFT code, with the same PAW files. A threshold shift is the vacuum step of a blank, which is the same stack with a layer of HfO₂, less this stack's. In trials with Tc alone, at eight cations a cell, no chain of bonds joined the silica to the hafnia in 8 of 11 cells. The shift of such a cell is that of two separate faces with the oxide between them, and not of a bonded gate stack. The blank's layer has as many cations as this one. What HSE06 adds to the blank is taken from a blank with eight. No cell was tested for whether bonds still join the silica to the hafnia.", "check_against_measurements": "At this dose the method failed its check. With La, Al and Y, mean shifts from the blank were 0.37 V off, where predicting no shift gives 0.29, though the three came out in the measured order. From the stack with no layer, which wasn't the check's zero, they were 0.20 V off. The measured values were interpolated or scaled from other doses, and the other elements and quantities are unchecked at this one. No measured shift was compared for Tc.", "limits": "There is no silicon channel, gate metal or fixed charge, and the layer was put at the interface by hand. The potentials have no explicit long-range electrostatics. PET-MAD's energies favour large dipoles more than r²SCAN's do, so it probably exaggerates differences between layers. The slab's free faces can set its gap. The melt's height is fixed by an assumed volume for each oxide, which the added thickness mostly repeats.", "note": "This is one small glass. Its step scatters from glass to glass by 0.6 to 1.2 V, depending on the layer, so only the mean of many is a prediction. A state's shares are as the DFT code divides it among the atoms, and another division would give other shares.", "zero_of_the_shifts": "The blank only adds HfO₂ to HfO₂, which should shift nothing, yet its vacuum step lies 0.41 ± 0.05 V from that of the stack with no layer, for an unknown cause. So the zero of these shifts is unsure by about that much, and those from the blank were mostly more negative than the measured ones.", "r2SCAN": {"vacuum_step_hafnia_less_silica_eV": -2.223, "slab_gap_eV": 1.069, "highest_filled_state_shares": {"O": 0.98, "Si": 0.0, "Hf": 0.0, "Tc": 0.02}, "lowest_empty_state_shares": {"O": 0.47, "Si": 0.0, "Hf": 0.02, "Tc": 0.51}, "threshold_shift_V": 0.674, "largest_force_left_eV_per_angstrom": 0.936, "dopants": {"Tc": {"effective_coordination_number": 3.93, "oxygen_bond_angstrom": 1.728, "share_of_its_oxygens_on_Si": 0.04, "share_of_its_oxygens_on_Hf": 0.29}}, "Si_O_Si_bridges": 47, "oxygens_on_one_Si": 2, "O_O_bonds": 0}, "structure_from_the_learned_potentials": {"cell_angstrom": [10.5, 10.5, 36.0], "elements": "O Si O Si O O O Si O O Si Si O O Si Si O Si O Si O O O O O O Si O O Si Si O Si O O O O O O O O O Si O Si Si Si Si O O O O O O O O Si Si O O O O Si Si O O Si O O O O Si O O Hf O Hf O O O O O O O Hf Hf O Hf O O O O O O O O O O O Hf O Hf O O O Hf Hf O Hf O Hf O O O O Hf O O O O O Hf Hf Hf O Hf O Hf O O O O O Hf Hf O Hf Hf Hf O Hf O Hf O O O Tc O Tc O O O Tc O O O O Tc O O Tc O O Tc O O O O O O O O O Tc O O O O O Tc O Tc O O O O O O Tc O O O O Tc O O Tc O", "tags": "100110101110011100010110001110011100100000011001011110001000101100111110121121111111111222122111222222212111222122212121222111112221211222211122111111111111111111111111111111111111111111111111111111", "positions_angstrom": [[5.923, 1.132, 12.616], [8.084, 5.656, 6.914], [2.458, 1.23, 8.11], [1.362, 2.327, 11.38], [4.045, 6.039, 10.221], [4.621, 7.228, 5.819], [2.151, 3.157, 10.197], [8.967, 0.831, 7.499], [4.009, 7.272, 12.528], [5.686, 8.089, 10.71], [3.589, 3.543, 12.844], [7.81, 8.662, 7.116], [7.625, 8.585, 8.749], [8.301, 6.696, 10.785], [3.158, 6.297, 11.561], [6.573, 9.13, 9.858], [8.011, 5.58, 8.543], [2.859, 3.557, 6.081], [8.404, 7.239, 6.587], [8.161, 6.539, 12.387], [5.014, 1.647, 7.557], [8.773, 7.968, 12.866], [10.472, 2.898, 12.041], [6.356, 9.006, 6.484], [0.539, 3.223, 8.279], [4.599, 8.04, 8.283], [6.209, 2.419, 11.676], [9.326, 4.328, 10.334], [5.722, 4.506, 19.867], [5.016, 5.669, 6.233], [3.93, 6.607, 8.709], [7.515, 9.77, 11.007], [1.243, 7.374, 9.551], [2.896, 4.936, 12.392], [9.648, 1.973, 6.55], [4.716, 5.544, 7.811], [1.169, 0.9, 10.651], [10.43, 6.488, 9.267], [6.643, 5.344, 6.149], [5.637, 10.237, 9.072], [2.336, 6.854, 8.467], [2.965, 3.714, 7.693], [6.07, 1.26, 8.704], [7.733, 2.934, 11.939], [5.529, 7.74, 12.3], [10.417, 3.417, 6.76], [4.815, 8.59, 6.753], [8.637, 9.438, 12.153], [9.85, 0.458, 8.793], [9.986, 9.744, 11.35], [8.137, 10.403, 13.368], [2.249, 4.441, 18.146], [1.785, 7.015, 11.056], [3.967, 4.629, 5.486], [7.546, 1.38, 8.057], [0.984, 8.976, 9.358], [6.514, 10.473, 13.564], [3.644, 0.997, 6.968], [3.87, 9.921, 6.538], [9.304, 4.615, 6.529], [5.041, 3.461, 12.128], [1.226, 3.705, 5.778], [9.059, 5.785, 9.714], [9.111, 3.792, 11.838], [8.76, 9.914, 6.711], [3.258, 1.998, 5.722], [0.213, 10.267, 9.994], [3.658, 3.328, 14.466], [6.012, 2.13, 10.081], [7.376, 4.777, 17.181], [2.999, 0.412, 14.576], [2.073, 2.758, 8.645], [3.152, 10.016, 24.947], [3.242, 9.015, 28.692], [8.492, 3.574, 25.191], [8.506, 7.638, 26.74], [1.489, 7.9, 28.977], [8.464, 10.476, 26.597], [4.819, 10.178, 26.648], [7.526, 6.799, 19.262], [1.452, 10.384, 26.697], [8.483, 5.116, 26.607], [6.766, 4.793, 24.757], [10.314, 2.451, 24.949], [3.197, 1.0, 26.405], [3.291, 6.149, 26.368], [4.949, 2.294, 26.805], [10.24, 10.487, 30.08], [8.488, 4.085, 30.506], [4.987, 4.084, 30.514], [3.222, 7.629, 25.0], [8.491, 1.279, 30.455], [1.492, 9.339, 30.504], [5.011, 7.584, 26.788], [4.947, 0.616, 21.611], [1.422, 7.621, 26.847], [10.239, 9.015, 28.691], [8.488, 9.337, 30.506], [4.989, 6.528, 30.456], [3.241, 5.235, 30.082], [10.236, 1.238, 28.496], [3.242, 10.484, 30.083], [1.486, 6.529, 30.449], [8.661, 2.479, 26.905], [1.485, 1.28, 30.453], [10.231, 1.057, 26.407], [10.231, 6.208, 26.379], [10.448, 1.001, 22.211], [6.74, 10.485, 30.082], [3.242, 3.765, 28.691], [8.488, 2.649, 28.98], [7.911, 5.527, 22.384], [6.736, 3.766, 28.693], [3.241, 1.238, 28.5], [4.99, 9.336, 30.51], [1.627, 3.57, 25.04], [6.734, 6.489, 28.5], [10.406, 7.526, 24.766], [6.737, 9.016, 28.69], [1.54, 2.415, 26.834], [10.239, 6.487, 28.496], [8.488, 7.9, 28.98], [6.738, 5.234, 30.084], [1.457, 8.942, 25.245], [3.357, 4.796, 24.815], [8.617, 8.926, 25.2], [6.333, 7.642, 21.795], [9.644, 6.456, 23.078], [1.492, 4.087, 30.506], [3.241, 6.488, 28.499], [4.993, 1.279, 30.459], [9.336, 7.67, 21.23], [8.491, 6.526, 30.45], [5.022, 3.528, 25.089], [6.655, 6.15, 26.368], [10.24, 3.763, 28.691], [4.989, 7.898, 28.981], [1.491, 2.649, 28.979], [10.24, 5.235, 30.079], [9.662, 8.302, 18.489], [6.591, 0.782, 26.408], [1.012, 6.388, 22.184], [4.988, 2.648, 28.983], [6.738, 1.24, 28.499], [5.479, 3.007, 22.978], [6.89, 2.302, 25.103], [5.597, 9.205, 16.241], [5.191, 0.7, 24.386], [6.001, 4.283, 16.353], [1.236, 3.447, 22.975], [6.573, 6.559, 12.719], [7.319, 1.193, 17.756], [0.572, 4.942, 17.954], [10.114, 3.58, 17.673], [0.454, 5.961, 16.615], [5.034, 4.985, 26.656], [9.618, 1.02, 19.198], [5.826, 1.281, 22.874], [6.868, 8.108, 16.347], [5.142, 5.468, 22.552], [4.746, 8.882, 25.063], [6.379, 2.936, 15.41], [8.155, 7.636, 23.707], [1.942, 7.854, 21.75], [4.25, 8.407, 15.654], [9.972, 5.065, 24.531], [3.277, 3.699, 20.458], [3.203, 2.328, 24.869], [4.874, 8.97, 23.414], [5.251, 9.778, 17.781], [6.104, 0.13, 15.134], [3.753, 6.231, 19.43], [7.329, 1.986, 20.372], [10.297, 2.674, 22.275], [7.427, 0.715, 22.772], [5.506, 5.542, 15.347], [4.694, 3.895, 17.575], [10.248, 10.08, 24.879], [0.968, 2.215, 15.036], [2.612, 1.927, 15.201], [1.432, 5.098, 26.427], [8.559, 8.026, 19.702], [6.654, 9.436, 25.314], [10.225, 3.238, 20.703], [2.97, 1.882, 16.832], [7.612, 9.597, 19.831], [1.53, 8.487, 20.259], [5.835, 9.054, 13.171], [7.955, 0.87, 19.275], [3.58, 7.539, 21.779], [1.55, 8.977, 23.023], [5.875, 7.08, 24.612], [8.897, 5.13, 12.796], [4.133, 4.593, 19.317], [8.782, 3.151, 23.014], [2.526, 2.332, 12.506], [6.457, 6.424, 22.927], [10.481, 5.788, 19.331]]}, "structure_after_r2SCAN": {"cell_angstrom": [10.5, 10.5, 36.0], "elements": "O Si O Si O O O Si O O Si Si O O Si Si O Si O Si O O O O O O Si O O Si Si O Si O O O O O O O O O Si O Si Si Si Si O O O O O O O O Si Si O O O O Si Si O O Si O O O O Si O O Hf O Hf O O O O O O O Hf Hf O Hf O O O O O O O O O O O Hf O Hf O O O Hf Hf O Hf O Hf O O O O Hf O O O O O Hf Hf Hf O Hf O Hf O O O O O Hf Hf O Hf Hf Hf O Hf O Hf O O O Tc O Tc O O O Tc O O O O Tc O O Tc O O Tc O O O O O O O O O Tc O O O O O Tc O Tc O O O O O O Tc O O O O Tc O O Tc O", "tags": "100110101110011100010110001110011100100000011001011110001000101100111110121121111111111222122111222222212111222122212121222111112221211222211122111111111111111111111111111111111111111111111111111111", "positions_angstrom": [[5.949, 1.142, 12.576], [8.084, 5.656, 6.914], [2.458, 1.23, 8.11], [1.376, 2.348, 11.387], [4.069, 6.081, 10.232], [4.621, 7.228, 5.819], [2.159, 3.17, 10.196], [8.967, 0.831, 7.499], [4.021, 7.33, 12.549], [5.694, 8.153, 10.762], [3.606, 3.586, 12.818], [7.81, 8.662, 7.116], [7.625, 8.585, 8.749], [8.286, 6.701, 10.778], [3.182, 6.353, 11.569], [6.586, 9.148, 9.865], [8.011, 5.58, 8.543], [2.859, 3.557, 6.081], [8.404, 7.239, 6.587], [8.17, 6.564, 12.38], [5.014, 1.647, 7.557], [8.797, 7.988, 12.849], [10.486, 2.923, 12.049], [6.356, 9.006, 6.484], [0.539, 3.223, 8.279], [4.599, 8.04, 8.283], [6.221, 2.441, 11.651], [9.34, 4.342, 10.336], [5.918, 4.924, 19.849], [5.016, 5.669, 6.233], [3.93, 6.607, 8.709], [7.55, 9.795, 10.995], [1.244, 7.376, 9.551], [2.918, 4.984, 12.389], [9.648, 1.973, 6.55], [4.716, 5.544, 7.811], [1.18, 0.923, 10.647], [10.43, 6.488, 9.267], [6.643, 5.344, 6.149], [5.637, 10.237, 9.072], [2.336, 6.854, 8.467], [2.965, 3.714, 7.693], [6.07, 1.26, 8.704], [7.74, 2.957, 11.924], [5.548, 7.807, 12.354], [10.417, 3.417, 6.76], [4.815, 8.59, 6.753], [8.671, 9.458, 12.139], [9.85, 0.458, 8.793], [10.021, 9.754, 11.345], [8.191, 10.439, 13.344], [2.23, 4.578, 17.993], [1.799, 7.044, 11.056], [3.967, 4.629, 5.486], [7.546, 1.38, 8.057], [0.984, 8.976, 9.358], [6.576, 10.536, 13.563], [3.644, 0.997, 6.968], [3.87, 9.921, 6.538], [9.304, 4.615, 6.529], [5.05, 3.481, 12.097], [1.226, 3.705, 5.778], [9.058, 5.793, 9.713], [9.12, 3.81, 11.838], [8.76, 9.914, 6.711], [3.258, 1.998, 5.722], [0.232, 10.28, 9.986], [3.749, 3.433, 14.448], [6.018, 2.149, 10.063], [7.47, 5.547, 16.979], [3.276, 0.531, 14.69], [2.073, 2.758, 8.645], [4.185, 10.596, 24.695], [4.242, 9.576, 28.455], [9.489, 4.132, 24.943], [9.513, 8.198, 26.509], [2.49, 8.462, 28.74], [9.454, 11.01, 26.319], [5.838, 10.771, 26.455], [8.365, 7.359, 19.069], [2.474, 10.945, 26.425], [9.486, 5.667, 26.374], [7.766, 5.378, 24.526], [11.304, 3.008, 24.76], [4.207, 1.579, 26.171], [4.292, 6.738, 26.142], [5.971, 2.889, 26.566], [11.241, 11.049, 29.843], [9.489, 4.646, 30.269], [5.988, 4.646, 30.276], [4.284, 8.237, 24.778], [9.492, 1.84, 30.218], [2.492, 9.9, 30.267], [6.018, 8.174, 26.57], [5.933, 1.119, 21.419], [2.437, 8.186, 26.588], [11.24, 9.576, 28.454], [9.489, 9.898, 30.269], [5.99, 7.089, 30.219], [4.242, 5.796, 29.845], [11.237, 1.799, 28.258], [4.242, 11.045, 29.846], [2.487, 7.09, 30.212], [9.578, 2.994, 26.653], [2.486, 1.842, 30.215], [11.232, 1.596, 26.167], [11.232, 6.755, 26.137], [11.433, 1.502, 21.979], [7.74, 11.047, 29.845], [4.243, 4.326, 28.454], [9.488, 3.211, 28.743], [8.901, 6.058, 22.147], [7.736, 4.327, 28.456], [4.242, 1.799, 28.263], [5.991, 9.897, 30.272], [2.614, 4.141, 24.812], [7.735, 7.05, 28.263], [11.398, 8.09, 24.523], [7.738, 9.578, 28.453], [2.55, 2.976, 26.598], [11.24, 7.048, 28.259], [9.489, 8.462, 28.743], [7.739, 5.795, 29.847], [2.475, 9.491, 24.973], [4.34, 5.388, 24.594], [9.654, 9.452, 24.955], [7.299, 8.185, 21.6], [10.635, 6.991, 22.816], [2.493, 4.648, 30.269], [4.241, 7.049, 28.261], [5.994, 1.84, 30.221], [10.407, 8.161, 21.058], [9.491, 7.087, 30.213], [6.007, 4.149, 24.869], [7.666, 6.739, 26.136], [11.241, 4.324, 28.454], [5.99, 8.459, 28.744], [2.492, 3.21, 28.742], [11.241, 5.796, 29.842], [10.673, 8.534, 17.998], [7.616, 1.392, 26.169], [2.055, 6.863, 22.032], [5.989, 3.209, 28.746], [7.739, 1.801, 28.261], [6.366, 3.512, 22.759], [7.871, 2.866, 24.799], [6.081, 9.881, 16.614], [6.273, 1.14, 24.22], [6.101, 4.969, 16.201], [2.219, 3.952, 22.748], [6.588, 6.606, 12.738], [8.683, 1.105, 17.282], [0.635, 5.247, 17.925], [9.99, 3.997, 17.877], [0.477, 6.126, 16.495], [6.034, 5.577, 26.432], [11.014, 1.314, 18.757], [6.802, 1.821, 22.655], [7.41, 8.866, 16.779], [6.136, 5.99, 22.398], [5.796, 9.515, 24.805], [6.532, 3.644, 15.261], [9.117, 8.113, 23.537], [2.988, 8.296, 21.496], [4.716, 8.937, 16.456], [10.994, 5.608, 24.319], [3.659, 3.52, 20.094], [4.22, 2.909, 24.641], [5.873, 9.508, 23.145], [5.917, 10.799, 17.993], [6.292, 0.423, 15.123], [3.593, 6.268, 19.615], [8.645, 2.284, 19.815], [11.305, 3.175, 21.992], [8.419, 1.387, 22.436], [5.47, 6.191, 15.235], [4.827, 4.474, 17.449], [11.263, 10.63, 24.637], [1.305, 2.28, 15.5], [2.958, 2.014, 15.418], [2.436, 5.662, 26.209], [9.781, 8.202, 19.366], [7.638, 9.917, 25.114], [11.241, 3.723, 20.417], [3.595, 1.983, 16.967], [9.052, 9.938, 19.596], [2.496, 8.958, 20.043], [5.87, 9.104, 13.264], [9.352, 1.102, 18.837], [4.631, 8.012, 21.446], [2.633, 9.437, 22.778], [6.816, 7.638, 24.406], [8.905, 5.154, 12.791], [4.358, 4.796, 19.254], [9.831, 3.717, 22.776], [2.531, 2.375, 12.53], [7.455, 6.963, 22.717], [10.815, 6.346, 19.317]]}, "run_times": ["melt and quench of 2 cells with the learned potential PET-MAD, 64 runs (198 atoms): 2,517 to 8,341 s each on 4 vCPUs (AMD EPYC, Intel Xeon).", "r²SCAN relaxation, 91 runs (198 atoms): 390 to 1,770 s each on 16 vCPUs (AMD EPYC, Intel Xeon).", "HSE06 single point (198 atoms): 1,706 s on 16 vCPUs (AMD EPYC).", "r²SCAN relaxation, 2 runs (198 atoms): 1,779 to 1,845 s each on 16 vCPUs (AMD EPYC, Intel Xeon)."]}